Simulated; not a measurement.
{"formula": "Bi6HfO8(PO4)2", "space_group": "C2", "property": "point defect", "of": {"defect": "interstitial Bi"}, "method": {"name": "r²SCAN supercell at one k-point, searched from several starting structures in PBEsol, relaxed in VASP, given its energies by single points in our DFT code, corrected for its size, and set against HSE06's band edges", "program": "VASP 6.6.1 for the supercells' structures, with our DFT code for their energies, our DFT code for the band edges and the permittivity, and pydefect 0.10.1 for the correction", "known_error": "This sort of defect wasn't checked systematically, but donors' levels deeper than 0.1 eV were 0.4 eV from measured ones on average, and anion vacancies' 0.6 eV; formation energies were 0.5 eV off for Schottky and Frenkel pairs, nearly all in halides, and a like calculation of neutral oxygen vacancies was 0.8 eV off. All those tests but the oxygen vacancies' had VASP's energies for the supercells, and not our DFT code's. The cells weren't relaxed again in our DFT code, which would usually change the energies only slightly. A capture's relaxation and emission peak are more sensitive to that."}, "notes": ["Charges from +3 to −1 were calculated, in a supercell of 75 atoms whose images lie 11.3 Å apart. There, at one mean-value k-point, away from Γ, VASP relaxed 19 defect structures with PBEsol, and then, with r²SCAN, the best at each charge that the defect held. A relaxation stops, often at its first step in the second functional, once it is predicted to gain under 4 meV more in the first or 8 meV in the second, and that gain is counted. One that runs out of steps may have up to 50 meV left. The size correction (after Kumagai and Oba) uses a static permittivity of 19 to 47 by axis.", "The remaining notes are on the crystal's structure and ground state.", "With spin–orbit coupling a gap in r²SCAN is usually too narrow, so it needn't be nearer the real one than the gap without."], "caution": "Some of these results are doubtful; see the notes after them.", "values": {"host_band_gap_eV": 4.11, "stable_charges": null, "transition_levels": [{"charges": "+3/+2", "above_valence_band_eV": 2.66, "below_conduction_band_eV": 1.45}, {"charges": "+2/+1", "above_valence_band_eV": 2.91, "below_conduction_band_eV": 1.2}, {"charges": "+1/-1", "above_valence_band_eV": 3.04, "below_conduction_band_eV": 1.07}], "formation_energy_with_fermi_level_at_valence_band_top_eV": {"+3": -3.75, "+2": -1.09, "+1": 1.82, "0": 5.12, "-1": 7.91}, "formation_energy_with_fermi_level_in_mid_gap_eV": 2.42, "growth_for_these_energies": {"favours_the_defect": "most", "chemical_potentials_from_elements_at_0_K_eV": {"Bi": 0.0}, "in_equilibrium_with": ["elemental Bi"]}, "opposite_growth": {"chemical_potentials_from_elements_at_0_K_eV": {"Bi": -1.72}, "in_equilibrium_with": ["O₂ gas at 1000 K and 1 bar", "solid HfO₂ from the Materials Project", "solid BiPO₄ from the Materials Project"], "adds_to_formation_energy_eV": 1.72}, "unpaired_electrons": {"+3": 0, "+2": 1, "+1": 0, "-1": 0}, "capture_of_a_carrier": {"charge_before": 2, "captures": "hole", "zero_phonon_line_eV": 2.66, "relaxation_energy_eV": 0.74, "mean_phonon_energy_meV": 52, "huang_rhys_factor": 14.3, "classical_barrier_to_nonradiative_capture_eV": 1.26, "emission_peak_if_radiative_eV": 1.93, "emission_width_at_300_K_eV": 0.53}}, "structure": {"cell": {"a": 15.581, "b": 5.458, "c": 11.429, "beta": 132.78}, "sites": [["Bi", "4c", 0.0089, 0, 0.3503], ["Bi", "4c", 0.1654, 0.4974, 0.6786], ["Bi", "4c", 0.1799, 0.5556, 0.0174], ["Hf", "2a", 0, 0.9827, 0], ["P", "4c", 0.1326, 0.4794, 0.2774], ["O", "2b", 0, 0.2493, 0.5], ["O", "2b", 0, 0.7638, 0.5], ["O", "4c", 0.0507, 0.6972, 0.166], ["O", "4c", 0.0683, 0.2427, 0.172], ["O", "4c", 0.1383, 0.4644, 0.4144], ["O", "4c", 0.1465, 0.7367, 0.8189], ["O", "4c", 0.1474, 0.2304, 0.8142], ["O", "4c", 0.1529, 0.9294, 0.058], ["O", "4c", 0.2486, 0.5017, 0.318]], "relaxed_in": "r²SCAN", "starting_structure": "a guess, made by putting other elements into another crystal's structure, and relaxing or resizing it with learned potentials"}, "ground_state": {"method": "r²SCAN", "program": "our DFT code", "energy_above_hull_meV_per_atom": 0, "magnetic_order": "none"}, "notes_on_the_results": {"notes": ["Aligned by the mean electrostatic potential, HSE06's valence-band top lies 0.53 eV below r²SCAN's, and its conduction-band bottom 0.22 eV above r²SCAN's, whose gap is 3.36 eV with the supercell's settings. These values leave out spin–orbit coupling, which narrows the ground state's gap by 0.35 eV. Unless it is said below, a deep level stays put while those edges move, so its depth changes by that edge's shift.", "The formation energies and levels are from single points in our DFT code with r²SCAN, at the same k-point, on the structures that VASP relaxed: the perfect cell's and the defect's at charges of +3, +2, +1, 0 and −1. The elements' energies are our DFT code's too, as the chemical potentials are. The structures, the spins, the orbitals that decide which states count and the relaxation that follows a capture are VASP's. So are r²SCAN's own gap and band edges above, and the energy by which the perfect crystal traps a carrier, which therefore compares only roughly with the energies here.", "The level (+1/−1) takes more than one electron at once (negative U), and there the charge 0 lies 0.26 eV higher.", "At a charge of +3, it has 6 O at 2.26 to 2.72 Å. At a charge of +2, with one unpaired electron and 46% of the atoms' spin on one Bi, it has 6 O at 2.22 to 2.67 Å. At a charge of +1, it has 4 O at 2.20 to 2.66 Å. At a charge of −1, it has 2 O at 2.32 to 2.40 Å, and 2 O atoms have moved 1.3 to 1.7 Å away from it.", "At a charge of +2 the defect can capture a hole from the valence-band top, which frees 2.66 eV. The atoms then move, by 3.5 amu^½ Å in mass-weighted distance, and give 0.74 eV to phonons, so the emission peaks at 1.93 eV. Of that relaxation, 0.31 eV is the correction for the cell's size, mostly for the ions' polarisation beyond it. The motion and its forces are only those within the cell. By the forces that set off that motion, the phonons' mean energy is 52 meV, and so the Huang–Rhys factor is 14. That makes the band 0.46 eV wide at half its height in the cold, and 0.53 eV at 300 K. The two states' parabolas cross 1.3 eV up, which is the classical barrier to capture without light. Any error in HSE06's gap passes into these energies. Stiff modes rule the phonons' mean energy, so the Huang–Rhys factor is a lower bound. The hole is taken from its band's edge, though by this method it first traps itself in this crystal, by 0.53 eV, which would lower the zero-phonon line by as much. In our tests in GaN, this method's emission peaks were 0.15 to 0.9 eV too low.", "At a charge of −1 at least one starting structure didn't settle, or rearranged the whole cell, and is left out. The search stops at a charge of +3, though the defect has more electrons to lose. So a level may be missing, and the formation energy too high where the Fermi level is low.", "A separate search, for the crystal's doping limits, found this defect lower, with a formation energy at the valence-band top of −5.09 eV at a charge of +5 (for a charged state, that is VASP's energy plus the two codes' difference in this study). So which charges are stable isn't settled, nor is any level or energy that this undercuts.", "These numbers aren't settled, and are only for information. The charges that came out stable are +3, +2, +1 and −1.", "O₂ is taken as no richer than at 1000 K and 1 bar, and all else is at 0 K. With the Fermi level less than 1.25 eV above the valence-band top its energy is below zero, so it would form until it had pushed the Fermi level back.", "The size correction reaches 1.8 eV, so the energy at a charge of +3 is less sure. Each charge's spin was chosen at a k-point that splits degenerate levels, and in PBEsol unless another came close there, so a higher one may be the true one. Only its likeliest places were calculated, so a lower one may have been missed. Only the nearest neighbours are listed, so longer bonds may be left out. In such a compound of Bi, HSE06's gap may be too wide as well as too narrow, and the levels' depths err with it. The edges' error also passes into the formation energies of charged states, and of those with a shallow or localised carrier.", "The remaining notes are on the crystal's structure and ground state.", "Without spin–orbit coupling, a wide gap in r²SCAN of an oxide of Bi is typically within about 10% of the measured edge of absorption."]}, "run_times": {"this_property": ["Our DFT code, r²SCAN single point, 7 runs: from 18 s (25 atoms, 24 k-points) to 2.0 min (76 atoms, 1 k-point, spin-polarised, charged cell) on 4 vCPUs, summing to 8.3 min.", "Our DFT code, HSE06 single point with band energies (25 atoms, 24 k-points, bands at 1 k-point): 2.7 min on 16 vCPUs (AMD EPYC).", "Our DFT code, r²SCAN single point with band energies (25 atoms, 72 k-points, bands at 4 k-points): 15 s on 16 vCPUs (AMD EPYC).", "Our DFT code, r²SCAN DFPT Γ-point phonons, permittivity and Born charges with their ground state (25 atoms, 24 k-points, further k-points of its own for the field's response): 1.8 min on 16 vCPUs (AMD EPYC).", "Our DFT code, r²SCAN DFPT Γ-point phonons with their ground state (25 atoms, 120 k-points): 4.3 min on 16 vCPUs (AMD EPYC).", "pydefect, finite-size charge corrections, 24 runs: 2 to 4 s each on 4 vCPUs, summing to 59 s.", "Its runs, timed or not, include those on the perfect crystal, and any on an element, but not those behind its hull of competing phases."]}}